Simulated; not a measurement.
{"material": "amorphous Ta₁O₁.₈₂N₀.₄₅ on 4H-SiC", "family": "amorphous insulators on GaN and silicon carbide", "design": {"channel": "4H-SiC", "host": "Ta", "guest": null, "share": 0.2, "nitrogen": 0.2}, "what": "one periodic stack of amorphous Ta₁O₁.₈₂N₀.₄₅ and 4H-SiC(0001), with two interfaces", "formula": "Ta29C120H24N15O62Si120", "method": "Quenched from the melt with the learned potential PET-MAD, and partly relaxed in r²SCAN with the channel's inner planes held. The barriers use this stack's line-up, HSE06 edges for the channel, and dielectric-dependent PBE0 edges for the vibrating glass. The channel is two mirrored halves, whose backs are capped with hydrogen and face each other across a gap.", "check_against_measurements": {"summary": "Barriers for holes were compared with 18 photoemission values from three groups, mostly of simple oxides on GaN. A change of insulator within one group's values was 0.63 eV off, against 1.03 eV for predicting no change, but among the metal oxides alone it was hardly better than predicting no change. Barriers for electrons failed the same check (1.6 eV off, no better than no change), and oxynitrides, the interface's own dipole and the other properties are unchecked.", "properties": {"barrier for holes": {"bar": "missed, with an error in a change of 0.63 eV, where 0.5 was allowed and predicting no change gives 1.03", "least_change_taken_as_resolved": "0.65 eV"}}, "failed": {"barrier for electrons": "an error in a change of 1.63 eV, against a bar of 0.50 and 1.60 for predicting no change"}}, "known_limit": "Against 12 measured cases on GaN and SiC, ten of this method's conduction edges were within about 0.8 eV, as often high as low. MgO's was about 3 eV too low, and that of an oxide of Al and Ti 1.5 eV too high. So a change in the barrier for electrons between insulators was no better than predicting none.", "caveats": ["By our own rule, a cell is partly crystallised if its cations' strongest Bragg peak is over half a perfect crystal's. Glassy ones have 0.15 to 0.4 of it, and some lie between.", "The hybrid's gaps of these glasses can miss those of real films by about 2 eV either way. Silica's is 9.9 eV against a measured 8.9 (Afanas'ev and Stesmans, 2000), and MgO's barriers on GaN are 2.3 eV for holes and 0.1 for electrons, against a measured 1.2 and 2.8 (Supardan and colleagues, 2019)."], "quench_ps": 13.8, "partly_crystallised": false, "strongest_bragg_peak_of_the_cations": 0.377, "barriers_ev": {"electrons": -0.005, "holes": 1.042}, "r2scan_gap_at_one_k_point_ev": 2.453, "largest_force_left_ev_angstrom": 0.175, "structure_from_learned_potential": {"lattice_angstrom": [[9.228, 5.328, 0.0], [-9.228, 5.328, 0.0], [0.0, 0.0, 43.789]], "sites_fractional": [["Si", 0.9986, 0.4979, 0.6261], ["Si", 0.1708, 0.8354, 0.6271], ["Si", 0.0028, 0.0009, 0.6258], ["Si", 0.1663, 0.3324, 0.6263], ["Si", 0.334, 0.6641, 0.6252], ["Si", 0.3336, 0.1665, 0.6254], ["Si", 0.4988, 0.4983, 0.6253], ["Si", 0.6677, 0.8302, 0.6262], ["Si", 0.5001, 0.0003, 0.6259], ["Si", 0.6648, 0.333, 0.6256], ["Si", 0.8285, 0.6654, 0.6265], ["Si", 0.8366, 0.1684, 0.6258], ["C", 0.1663, 0.6665, 0.6126], ["C", 0.3342, 0.0007, 0.6113], ["C", 0.1678, 0.167, 0.6113], ["C", 0.3323, 0.4978, 0.6109], ["C", 0.5011, 0.8336, 0.6122], ["C", 0.4991, 0.3319, 0.6109], ["C", 0.6646, 0.6647, 0.6106], ["C", 0.8344, 0.9997, 0.6123], ["C", 0.668, 0.1666, 0.6122], ["C", 0.833, 0.5, 0.6123], ["C", 0.0008, 0.832, 0.6129], ["C", 0.0014, 0.334, 0.6111], ["Si", 0.1664, 0.6666, 0.5688], ["Si", 0.3333, 0.0002, 0.5683], ["Si", 0.167, 0.167, 0.5683], ["Si", 0.333, 0.4993, 0.5682], ["Si", 0.5003, 0.8333, 0.5686], ["Si", 0.4996, 0.3331, 0.5681], ["Si", 0.6661, 0.6662, 0.5682], ["Si", 0.8336, 1.0, 0.5687], ["Si", 0.6669, 0.1667, 0.5686], ["Si", 0.8332, 0.5, 0.5687], ["Si", 0.0002, 0.8331, 0.569], ["Si", 0.0005, 0.3336, 0.5683], ["C", 0.1667, 0.5, 0.5541], ["C", 0.3333, 0.8333, 0.5541], ["C", 0.1667, 1.0, 0.5541], ["C", 0.3333, 0.3333, 0.5541], ["C", 0.5, 0.6667, 0.5541], ["C", 0.5, 0.1667, 0.5541], ["C", 0.6667, 0.5, 0.5541], ["C", 0.8333, 0.8333, 0.5541], ["C", 0.6667, 1.0, 0.5541], ["C", 0.8333, 0.3333, 0.5541], ["C", 0.0, 0.6667, 0.5541], ["C", 0.0, 0.1667, 0.5541], ["Si", 0.1667, 0.5, 0.5108], ["Si", 0.3333, 0.8333, 0.5108], ["Si", 0.1667, 1.0, 0.5108], ["Si", 0.3333, 0.3333, 0.5108], ["Si", 0.5, 0.6667, 0.5108], ["Si", 0.5, 0.1667, 0.5108], ["Si", 0.6667, 0.5, 0.5108], ["Si", 0.8333, 0.8333, 0.5108], ["Si", 0.6667, 1.0, 0.5108], ["Si", 0.8333, 0.3333, 0.5108], ["Si", 0.0, 0.6667, 0.5108], ["Si", 0.0, 0.1667, 0.5108], ["C", 0.1667, 0.6667, 0.4964], ["C", 0.3333, 0.0, 0.4964], ["C", 0.1667, 0.1667, 0.4964], ["C", 0.3333, 0.5, 0.4964], ["C", 0.5, 0.8333, 0.4964], ["C", 0.5, 0.3333, 0.4964], ["C", 0.6667, 0.6667, 0.4964], ["C", 0.8333, 0.0, 0.4964], ["C", 0.6667, 0.1667, 0.4964], ["C", 0.8333, 0.5, 0.4964], ["C", 0.0, 0.8333, 0.4964], ["C", 0.0, 0.3333, 0.4964], ["Si", 0.1667, 0.6667, 0.4533], ["Si", 0.3333, 0.0, 0.4533], ["Si", 0.1667, 0.1667, 0.4533], ["Si", 0.3333, 0.5, 0.4533], ["Si", 0.5, 0.8333, 0.4533], ["Si", 0.5, 0.3333, 0.4533], ["Si", 0.6667, 0.6667, 0.4533], ["Si", 0.8333, 0.0, 0.4533], ["Si", 0.6667, 0.1667, 0.4533], ["Si", 0.8333, 0.5, 0.4533], ["Si", 0.0, 0.8333, 0.4533], ["Si", 0.0, 0.3333, 0.4533], ["C", 1.0, 0.5, 0.4391], ["C", 0.1667, 0.8333, 0.4391], ["C", 0.0, 0.0, 0.4391], ["C", 0.1667, 0.3333, 0.4391], ["C", 0.3333, 0.6667, 0.4391], ["C", 0.3333, 0.1667, 0.4391], ["C", 0.5, 0.5, 0.4391], ["C", 0.6667, 0.8333, 0.4391], ["C", 0.5, 1.0, 0.4391], ["C", 0.6667, 0.3333, 0.4391], ["C", 0.8333, 0.6667, 0.4391], ["C", 0.8333, 0.1667, 0.4391], ["Si", 1.0, 0.5, 0.3958], ["Si", 0.1667, 0.8333, 0.3958], ["Si", 0.0, 0.0, 0.3958], ["Si", 0.1667, 0.3333, 0.3958], ["Si", 0.3333, 0.6667, 0.3958], ["Si", 0.3333, 0.1667, 0.3958], ["Si", 0.5, 0.5, 0.3958], ["Si", 0.6667, 0.8333, 0.3958], ["Si", 0.5, 1.0, 0.3958], ["Si", 0.6667, 0.3333, 0.3958], ["Si", 0.8333, 0.6667, 0.3958], ["Si", 0.8333, 0.1667, 0.3958], ["C", 0.1667, 0.6667, 0.3814], ["C", 0.3333, 0.0, 0.3814], ["C", 0.1667, 0.1667, 0.3814], ["C", 0.3333, 0.5, 0.3814], ["C", 0.5, 0.8333, 0.3814], ["C", 0.5, 0.3333, 0.3814], ["C", 0.6667, 0.6667, 0.3814], ["C", 0.8333, 0.0, 0.3814], ["C", 0.6667, 0.1667, 0.3814], ["C", 0.8333, 0.5, 0.3814], ["C", 0.0, 0.8333, 0.3814], ["C", 0.0, 0.3333, 0.3814], ["H", 0.1667, 0.6667, 0.357], ["H", 0.3333, 0.0, 0.357], ["H", 0.1667, 0.1667, 0.357], ["H", 0.3333, 0.5, 0.357], ["H", 0.5, 0.8333, 0.357], ["H", 0.5, 0.3333, 0.357], ["H", 0.6667, 0.6667, 0.357], ["H", 0.8333, 0.0, 0.357], ["H", 0.6667, 0.1667, 0.357], ["H", 0.8333, 0.5, 0.357], ["H", 0.0, 0.8333, 0.357], ["H", 0.0, 0.3333, 0.357], ["Si", 0.0048, 0.5088, 0.9991], ["Si", 0.1701, 0.8398, 0.9995], ["Si", 0.0031, 0.0097, 0.9974], ["Si", 0.171, 0.3393, 0.9999], ["Si", 0.333, 0.672, 0.9993], ["Si", 0.3353, 0.1725, 0.0001], ["Si", 0.5036, 0.5054, 0.0018], ["Si", 0.672, 0.8408, 0.0013], ["Si", 0.5013, 0.009, 0.9998], ["Si", 0.6741, 0.3409, 1.0], ["Si", 0.8351, 0.6714, 0.0013], ["Si", 0.8347, 0.1693, 0.9992], ["C", 0.1691, 0.6728, 0.0147], ["C", 0.3344, 0.0056, 0.0145], ["C", 0.1693, 0.1718, 0.0141], ["C", 0.3358, 0.5066, 0.0143], ["C", 0.5018, 0.8394, 0.013], ["C", 0.5038, 0.3371, 0.014], ["C", 0.669, 0.6727, 0.0157], ["C", 0.8374, 0.0059, 0.0146], ["C", 0.6698, 0.172, 0.014], ["C", 0.8379, 0.5054, 0.0152], ["C", 0.0033, 0.8412, 0.013], ["C", 0.002, 0.3385, 0.0129], ["Si", 0.1667, 0.6676, 0.0574], ["Si", 0.3332, 0.0008, 0.0575], ["Si", 0.1667, 0.167, 0.0572], ["Si", 0.3334, 0.5012, 0.0575], ["Si", 0.5, 0.8343, 0.057], ["Si", 0.5007, 0.3336, 0.0575], ["Si", 0.6672, 0.6678, 0.0581], ["Si", 0.8345, 0.0011, 0.0574], ["Si", 0.6673, 0.1676, 0.0573], ["Si", 0.8344, 0.5007, 0.0577], ["Si", 0.0009, 0.8352, 0.0568], ["Si", 0.0001, 0.3342, 0.0568], ["C", 0.1667, 0.5, 0.0718], ["C", 0.3333, 0.8333, 0.0718], ["C", 0.1667, 1.0, 0.0718], ["C", 0.3333, 0.3333, 0.0718], ["C", 0.5, 0.6667, 0.0718], ["C", 0.5, 0.1667, 0.0718], ["C", 0.6667, 0.5, 0.0718], ["C", 0.8333, 0.8333, 0.0718], ["C", 0.6667, 1.0, 0.0718], ["C", 0.8333, 0.3333, 0.0718], ["C", 0.0, 0.6667, 0.0718], ["C", 0.0, 0.1667, 0.0718], ["Si", 0.1667, 0.5, 0.115], ["Si", 0.3333, 0.8333, 0.115], ["Si", 0.1667, 1.0, 0.115], ["Si", 0.3333, 0.3333, 0.115], ["Si", 0.5, 0.6667, 0.115], ["Si", 0.5, 0.1667, 0.115], ["Si", 0.6667, 0.5, 0.115], ["Si", 0.8333, 0.8333, 0.115], ["Si", 0.6667, 1.0, 0.115], ["Si", 0.8333, 0.3333, 0.115], ["Si", 0.0, 0.6667, 0.115], ["Si", 0.0, 0.1667, 0.115], ["C", 0.1667, 0.6667, 0.1294], ["C", 0.3333, 0.0, 0.1294], ["C", 0.1667, 0.1667, 0.1294], ["C", 0.3333, 0.5, 0.1294], ["C", 0.5, 0.8333, 0.1294], ["C", 0.5, 0.3333, 0.1294], ["C", 0.6667, 0.6667, 0.1294], ["C", 0.8333, 0.0, 0.1294], ["C", 0.6667, 0.1667, 0.1294], ["C", 0.8333, 0.5, 0.1294], ["C", 0.0, 0.8333, 0.1294], ["C", 0.0, 0.3333, 0.1294], ["Si", 0.1667, 0.6667, 0.1725], ["Si", 0.3333, 0.0, 0.1725], ["Si", 0.1667, 0.1667, 0.1725], ["Si", 0.3333, 0.5, 0.1725], ["Si", 0.5, 0.8333, 0.1725], ["Si", 0.5, 0.3333, 0.1725], ["Si", 0.6667, 0.6667, 0.1725], ["Si", 0.8333, 0.0, 0.1725], ["Si", 0.6667, 0.1667, 0.1725], ["Si", 0.8333, 0.5, 0.1725], ["Si", 0.0, 0.8333, 0.1725], ["Si", 0.0, 0.3333, 0.1725], ["C", 1.0, 0.5, 0.1868], ["C", 0.1667, 0.8333, 0.1868], ["C", 0.0, 0.0, 0.1868], ["C", 0.1667, 0.3333, 0.1868], ["C", 0.3333, 0.6667, 0.1868], ["C", 0.3333, 0.1667, 0.1868], ["C", 0.5, 0.5, 0.1868], ["C", 0.6667, 0.8333, 0.1868], ["C", 0.5, 1.0, 0.1868], ["C", 0.6667, 0.3333, 0.1868], ["C", 0.8333, 0.6667, 0.1868], ["C", 0.8333, 0.1667, 0.1868], ["Si", 1.0, 0.5, 0.23], ["Si", 0.1667, 0.8333, 0.23], ["Si", 0.0, 0.0, 0.23], ["Si", 0.1667, 0.3333, 0.23], ["Si", 0.3333, 0.6667, 0.23], ["Si", 0.3333, 0.1667, 0.23], ["Si", 0.5, 0.5, 0.23], ["Si", 0.6667, 0.8333, 0.23], ["Si", 0.5, 1.0, 0.23], ["Si", 0.6667, 0.3333, 0.23], ["Si", 0.8333, 0.6667, 0.23], ["Si", 0.8333, 0.1667, 0.23], ["C", 0.1667, 0.6667, 0.2444], ["C", 0.3333, 0.0, 0.2444], ["C", 0.1667, 0.1667, 0.2444], ["C", 0.3333, 0.5, 0.2444], ["C", 0.5, 0.8333, 0.2444], ["C", 0.5, 0.3333, 0.2444], ["C", 0.6667, 0.6667, 0.2444], ["C", 0.8333, 0.0, 0.2444], ["C", 0.6667, 0.1667, 0.2444], ["C", 0.8333, 0.5, 0.2444], ["C", 0.0, 0.8333, 0.2444], ["C", 0.0, 0.3333, 0.2444], ["H", 0.1667, 0.6667, 0.2688], ["H", 0.3333, 0.0, 0.2688], ["H", 0.1667, 0.1667, 0.2688], ["H", 0.3333, 0.5, 0.2688], ["H", 0.5, 0.8333, 0.2688], ["H", 0.5, 0.3333, 0.2688], ["H", 0.6667, 0.6667, 0.2688], ["H", 0.8333, 0.0, 0.2688], ["H", 0.6667, 0.1667, 0.2688], ["H", 0.8333, 0.5, 0.2688], ["H", 0.0, 0.8333, 0.2688], ["H", 0.0, 0.3333, 0.2688], ["O", 0.3506, 0.325, 0.7887], ["O", 0.3126, 0.675, 0.962], ["O", 0.3268, 0.5301, 0.837], ["Ta", 0.7089, 0.7121, 0.6952], ["O", 0.9782, 0.899, 0.8769], ["O", 0.6761, 0.8207, 0.663], ["O", 0.1833, 0.3409, 0.963], ["O", 0.1861, 0.8462, 0.9618], ["N", 0.8324, 0.261, 0.7246], ["O", 0.7776, 0.3088, 0.7847], ["O", 0.6257, 0.7661, 0.7761], ["Ta", 0.9799, 0.3354, 0.6913], ["O", 0.0743, 0.5273, 0.7746], ["N", 0.4891, 0.4877, 0.6647], ["Ta", 0.7238, 0.6973, 0.7981], ["O", 0.4955, 0.0292, 0.8617], ["Ta", 0.1711, 0.1893, 0.8056], ["Ta", 0.7948, 0.7299, 0.8737], ["O", 0.3311, 0.1658, 0.664], ["N", 0.6301, 0.0226, 0.7549], ["O", 0.1218, 0.9972, 0.7906], ["O", 0.0373, 0.6952, 0.7236], ["Ta", 0.0003, 0.5501, 0.8721], ["O", 0.8882, 0.6337, 0.8575], ["O", 0.8868, 0.7247, 0.7772], ["Ta", 0.5255, 0.3533, 0.6923], ["N", 0.1623, 0.3261, 0.6663], ["O", 0.847, 0.3934, 0.8934], ["N", 0.2548, 0.1097, 0.906], ["Ta", 0.6682, 0.2009, 0.8721], ["N", 0.0117, 0.5353, 0.9596], ["O", 0.5797, 0.5857, 0.8665], ["Ta", 0.9176, 0.3025, 0.8084], ["O", 0.7216, 0.5786, 0.9097], ["O", 0.3351, 0.1754, 0.962], ["Ta", 0.1581, 0.1541, 0.6919], ["O", 0.0048, 0.6696, 0.9124], ["N", 0.2051, 0.6319, 0.8901], ["Ta", 0.2727, 0.9439, 0.8069], ["O", 0.8105, 0.2047, 0.843], ["Ta", 0.6474, 0.6716, 0.9389], ["O", 0.0207, 0.1872, 0.7137], ["Ta", 0.8322, 0.0421, 0.9275], ["O", 0.7753, 0.8025, 0.8344], ["O", 0.6582, 0.511, 0.7132], ["O", 0.8086, 0.6655, 0.663], ["Ta", 0.1731, 0.6668, 0.7433], ["O", 0.6146, 0.2981, 0.8427], ["O", 0.489, 0.0007, 0.6633], ["O", 0.335, 0.3241, 0.7105], ["O", 0.7157, 0.899, 0.7198], ["O", 0.7663, 0.8399, 0.9096], ["Ta", 0.1847, 0.2307, 0.9282], ["O", 0.5138, 0.5162, 0.9649], ["O", 0.0055, 0.0323, 0.9605], ["Ta", 0.8367, 0.5204, 0.9383], ["O", 0.9694, 0.998, 0.7502], ["O", 0.0262, 0.019, 0.6632], ["N", 0.502, 0.6493, 0.7159], ["O", 0.5633, 0.3138, 0.764], ["Ta", 0.3513, 0.8301, 0.8672], ["Ta", 0.8441, 0.0756, 0.7426], ["Ta", 0.3427, 0.5168, 0.6908], ["O", 0.3497, 0.6735, 0.7694], ["O", 0.647, 0.3341, 0.6628], ["O", 0.8932, 0.1346, 0.7847], ["O", 0.0797, 0.1503, 0.8447], ["O", 0.9911, 0.4801, 0.6637], ["O", 0.4929, 0.0296, 0.9629], ["Ta", 0.3476, 0.9656, 0.694], ["O", 0.3291, 0.8911, 0.9118], ["Ta", 0.5182, 0.8062, 0.7428], ["O", 0.1249, 0.3467, 0.8], ["Ta", 0.1634, 0.0518, 0.8668], ["N", 0.3103, 0.1524, 0.8305], ["O", 0.1947, 0.0105, 0.7145], ["Ta", 0.4007, 0.0805, 0.9307], ["N", 0.2995, 0.7761, 0.8232], ["O", 0.5571, 0.2125, 0.9087], ["O", 0.8258, 0.1526, 0.9621], ["O", 0.3371, 0.6479, 0.6623], ["Ta", 0.2268, 0.5793, 0.8081], ["Ta", 0.1803, 0.6931, 0.9344], ["O", 0.483, 0.6458, 0.9185], ["O", 0.1985, 0.8517, 0.6643], ["Ta", 0.4065, 0.5667, 0.8784], ["O", 0.2928, 0.3852, 0.9], ["O", 0.8534, 0.1873, 0.6631], ["O", 0.7193, 0.0826, 0.9016], ["N", 0.1936, 0.831, 0.769], ["O", 0.4897, 0.7779, 0.8695], ["O", 0.1651, 0.4977, 0.7133], ["N", 0.0367, 0.4901, 0.8337], ["O", 0.8767, 0.7906, 0.7167], ["N", 0.3637, 0.8319, 0.7199], ["Ta", 0.6547, 0.2081, 0.748], ["Ta", 0.032, 0.8569, 0.7482], ["O", 0.6158, 0.5065, 0.8082], ["O", 0.6838, 0.8429, 0.9634], ["O", 0.5028, 0.1645, 0.7128], ["O", 0.1959, 0.8966, 0.8523], ["O", 0.4578, 0.0848, 0.7942], ["Ta", 0.5015, 0.2906, 0.8056], ["N", 0.8174, 0.6592, 0.9626], ["O", 0.6972, 0.3574, 0.9626], ["N", 0.0091, 0.1626, 0.9087]]}, "structure_after_r2scan": {"lattice_angstrom": [[9.228, 5.328, 0.0], [-9.228, 5.328, 0.0], [0.0, 0.0, 43.789]], "sites_fractional": [["Si", 0.999, 0.4977, 0.6255], ["Si", 0.1726, 0.8329, 0.6269], ["Si", 0.0032, 0.9997, 0.6269], ["Si", 0.1649, 0.3303, 0.6267], ["Si", 0.3343, 0.6618, 0.6252], ["Si", 0.3329, 0.164, 0.6258], ["Si", 0.4995, 0.4968, 0.6256], ["Si", 0.6678, 0.8282, 0.6265], ["Si", 0.5016, 0.9992, 0.6255], ["Si", 0.6643, 0.3311, 0.6252], ["Si", 0.8288, 0.6629, 0.6266], ["Si", 0.8358, 0.1676, 0.6256], ["C", 0.1674, 0.6649, 0.6123], ["C", 0.3349, 0.9995, 0.6113], ["C", 0.1672, 0.1651, 0.6119], ["C", 0.3325, 0.4958, 0.6111], ["C", 0.5014, 0.8317, 0.6124], ["C", 0.4983, 0.3302, 0.6111], ["C", 0.6654, 0.6636, 0.6108], ["C", 0.8348, 0.9985, 0.6129], ["C", 0.668, 0.1656, 0.6118], ["C", 0.8326, 0.4985, 0.612], ["C", 0.0015, 0.8309, 0.6137], ["C", 0.001, 0.3328, 0.6109], ["Si", 0.1667, 0.6663, 0.5687], ["Si", 0.3335, 0.0, 0.5684], ["Si", 0.1668, 0.1666, 0.5686], ["Si", 0.3329, 0.4988, 0.5683], ["Si", 0.5003, 0.8328, 0.5687], ["Si", 0.4993, 0.3327, 0.5682], ["Si", 0.6661, 0.6659, 0.5683], ["Si", 0.8338, 0.9996, 0.5689], ["Si", 0.6669, 0.1666, 0.5684], ["Si", 0.833, 0.4997, 0.5686], ["Si", 0.0003, 0.8329, 0.5693], ["Si", 0.0005, 0.3333, 0.5682], ["C", 0.1667, 0.5, 0.5541], ["C", 0.3333, 0.8333, 0.5541], ["C", 0.1667, 1.0, 0.5541], ["C", 0.3333, 0.3333, 0.5541], ["C", 0.5, 0.6667, 0.5541], ["C", 0.5, 0.1667, 0.5541], ["C", 0.6667, 0.5, 0.5541], ["C", 0.8333, 0.8333, 0.5541], ["C", 0.6667, 1.0, 0.5541], ["C", 0.8333, 0.3333, 0.5541], ["C", 0.0, 0.6667, 0.5541], ["C", 0.0, 0.1667, 0.5541], ["Si", 0.1667, 0.5, 0.5108], ["Si", 0.3333, 0.8333, 0.5108], ["Si", 0.1667, 1.0, 0.5108], ["Si", 0.3333, 0.3333, 0.5108], ["Si", 0.5, 0.6667, 0.5108], ["Si", 0.5, 0.1667, 0.5108], ["Si", 0.6667, 0.5, 0.5108], ["Si", 0.8333, 0.8333, 0.5108], ["Si", 0.6667, 1.0, 0.5108], ["Si", 0.8333, 0.3333, 0.5108], ["Si", 0.0, 0.6667, 0.5108], ["Si", 0.0, 0.1667, 0.5108], ["C", 0.1667, 0.6667, 0.4964], ["C", 0.3333, 0.0, 0.4964], ["C", 0.1667, 0.1667, 0.4964], ["C", 0.3333, 0.5, 0.4964], ["C", 0.5, 0.8333, 0.4964], ["C", 0.5, 0.3333, 0.4964], ["C", 0.6667, 0.6667, 0.4964], ["C", 0.8333, 0.0, 0.4964], ["C", 0.6667, 0.1667, 0.4964], ["C", 0.8333, 0.5, 0.4964], ["C", 0.0, 0.8333, 0.4964], ["C", 0.0, 0.3333, 0.4964], ["Si", 0.1667, 0.6667, 0.4533], ["Si", 0.3333, 0.0, 0.4533], ["Si", 0.1667, 0.1667, 0.4533], ["Si", 0.3333, 0.5, 0.4533], ["Si", 0.5, 0.8333, 0.4533], ["Si", 0.5, 0.3333, 0.4533], ["Si", 0.6667, 0.6667, 0.4533], ["Si", 0.8333, 0.0, 0.4533], ["Si", 0.6667, 0.1667, 0.4533], ["Si", 0.8333, 0.5, 0.4533], ["Si", 0.0, 0.8333, 0.4533], ["Si", 0.0, 0.3333, 0.4533], ["C", 1.0, 0.5, 0.4391], ["C", 0.1667, 0.8333, 0.4391], ["C", 0.0, 0.0, 0.4391], ["C", 0.1667, 0.3333, 0.4391], ["C", 0.3333, 0.6667, 0.4391], ["C", 0.3333, 0.1667, 0.4391], ["C", 0.5, 0.5, 0.4391], ["C", 0.6667, 0.8333, 0.4391], ["C", 0.5, 1.0, 0.4391], ["C", 0.6667, 0.3333, 0.4391], ["C", 0.8333, 0.6667, 0.4391], ["C", 0.8333, 0.1667, 0.4391], ["Si", 1.0, 0.5, 0.3958], ["Si", 0.1667, 0.8333, 0.3958], ["Si", 0.0, 0.0, 0.3958], ["Si", 0.1667, 0.3333, 0.3958], ["Si", 0.3333, 0.6667, 0.3958], ["Si", 0.3333, 0.1667, 0.3958], ["Si", 0.5, 0.5, 0.3958], ["Si", 0.6667, 0.8333, 0.3958], ["Si", 0.5, 1.0, 0.3958], ["Si", 0.6667, 0.3333, 0.3958], ["Si", 0.8333, 0.6667, 0.3958], ["Si", 0.8333, 0.1667, 0.3958], ["C", 0.1667, 0.6667, 0.3814], ["C", 0.3333, 0.0, 0.3814], ["C", 0.1667, 0.1667, 0.3814], ["C", 0.3333, 0.5, 0.3814], ["C", 0.5, 0.8333, 0.3814], ["C", 0.5, 0.3333, 0.3814], ["C", 0.6667, 0.6667, 0.3814], ["C", 0.8333, 0.0, 0.3814], ["C", 0.6667, 0.1667, 0.3814], ["C", 0.8333, 0.5, 0.3814], ["C", 0.0, 0.8333, 0.3814], ["C", 0.0, 0.3333, 0.3814], ["H", 0.1667, 0.6667, 0.357], ["H", 0.3333, 0.0, 0.357], ["H", 0.1667, 0.1667, 0.357], ["H", 0.3333, 0.5, 0.357], ["H", 0.5, 0.8333, 0.357], ["H", 0.5, 0.3333, 0.357], ["H", 0.6667, 0.6667, 0.357], ["H", 0.8333, 0.0, 0.357], ["H", 0.6667, 0.1667, 0.357], ["H", 0.8333, 0.5, 0.357], ["H", 0.0, 0.8333, 0.357], ["H", 0.0, 0.3333, 0.357], ["Si", 0.9999, 0.5039, 0.9995], ["Si", 0.1669, 0.8356, 0.9992], ["Si", 0.0007, 0.0059, 0.9977], ["Si", 0.1674, 0.3348, 0.9995], ["Si", 0.3285, 0.6668, 0.9993], ["Si", 0.331, 0.168, 0.0004], ["Si", 0.4991, 0.501, 0.0019], ["Si", 0.6684, 0.8364, 0.0008], ["Si", 0.4975, 0.0043, 0.9996], ["Si", 0.6695, 0.3353, 0.0002], ["Si", 0.8303, 0.6667, 0.0008], ["Si", 0.8317, 0.1646, 0.9988], ["C", 0.1658, 0.6693, 0.0146], ["C", 0.3312, 0.0017, 0.0144], ["C", 0.1662, 0.1685, 0.0142], ["C", 0.3318, 0.5021, 0.0141], ["C", 0.4986, 0.8352, 0.0125], ["C", 0.5002, 0.3333, 0.0139], ["C", 0.6654, 0.6691, 0.0154], ["C", 0.8342, 0.0014, 0.0143], ["C", 0.6668, 0.1673, 0.0137], ["C", 0.8336, 0.5015, 0.0151], ["C", 0.9999, 0.8368, 0.0125], ["C", 0.9989, 0.3343, 0.0127], ["Si", 0.1662, 0.667, 0.0574], ["Si", 0.3326, 0.0001, 0.0574], ["Si", 0.1662, 0.1665, 0.0572], ["Si", 0.3326, 0.5004, 0.0574], ["Si", 0.4995, 0.8335, 0.0569], ["Si", 0.5, 0.3329, 0.0574], ["Si", 0.6667, 0.6673, 0.058], ["Si", 0.8339, 0.0002, 0.0573], ["Si", 0.6669, 0.1667, 0.0571], ["Si", 0.8336, 0.5001, 0.0577], ["Si", 0.0002, 0.8343, 0.0567], ["Si", 0.9995, 0.3334, 0.0567], ["C", 0.1667, 0.5, 0.0718], ["C", 0.3333, 0.8333, 0.0718], ["C", 0.1667, 1.0, 0.0718], ["C", 0.3333, 0.3333, 0.0718], ["C", 0.5, 0.6667, 0.0718], ["C", 0.5, 0.1667, 0.0718], ["C", 0.6667, 0.5, 0.0718], ["C", 0.8333, 0.8333, 0.0718], ["C", 0.6667, 1.0, 0.0718], ["C", 0.8333, 0.3333, 0.0718], ["C", 0.0, 0.6667, 0.0718], ["C", 0.0, 0.1667, 0.0718], ["Si", 0.1667, 0.5, 0.115], ["Si", 0.3333, 0.8333, 0.115], ["Si", 0.1667, 1.0, 0.115], ["Si", 0.3333, 0.3333, 0.115], ["Si", 0.5, 0.6667, 0.115], ["Si", 0.5, 0.1667, 0.115], ["Si", 0.6667, 0.5, 0.115], ["Si", 0.8333, 0.8333, 0.115], ["Si", 0.6667, 1.0, 0.115], ["Si", 0.8333, 0.3333, 0.115], ["Si", 0.0, 0.6667, 0.115], ["Si", 0.0, 0.1667, 0.115], ["C", 0.1667, 0.6667, 0.1294], ["C", 0.3333, 0.0, 0.1294], ["C", 0.1667, 0.1667, 0.1294], ["C", 0.3333, 0.5, 0.1294], ["C", 0.5, 0.8333, 0.1294], ["C", 0.5, 0.3333, 0.1294], ["C", 0.6667, 0.6667, 0.1294], ["C", 0.8333, 0.0, 0.1294], ["C", 0.6667, 0.1667, 0.1294], ["C", 0.8333, 0.5, 0.1294], ["C", 0.0, 0.8333, 0.1294], ["C", 0.0, 0.3333, 0.1294], ["Si", 0.1667, 0.6667, 0.1725], ["Si", 0.3333, 0.0, 0.1725], ["Si", 0.1667, 0.1667, 0.1725], ["Si", 0.3333, 0.5, 0.1725], ["Si", 0.5, 0.8333, 0.1725], ["Si", 0.5, 0.3333, 0.1725], ["Si", 0.6667, 0.6667, 0.1725], ["Si", 0.8333, 0.0, 0.1725], ["Si", 0.6667, 0.1667, 0.1725], ["Si", 0.8333, 0.5, 0.1725], ["Si", 0.0, 0.8333, 0.1725], ["Si", 0.0, 0.3333, 0.1725], ["C", 1.0, 0.5, 0.1868], ["C", 0.1667, 0.8333, 0.1868], ["C", 0.0, 0.0, 0.1868], ["C", 0.1667, 0.3333, 0.1868], ["C", 0.3333, 0.6667, 0.1868], ["C", 0.3333, 0.1667, 0.1868], ["C", 0.5, 0.5, 0.1868], ["C", 0.6667, 0.8333, 0.1868], ["C", 0.5, 1.0, 0.1868], ["C", 0.6667, 0.3333, 0.1868], ["C", 0.8333, 0.6667, 0.1868], ["C", 0.8333, 0.1667, 0.1868], ["Si", 1.0, 0.5, 0.23], ["Si", 0.1667, 0.8333, 0.23], ["Si", 0.0, 0.0, 0.23], ["Si", 0.1667, 0.3333, 0.23], ["Si", 0.3333, 0.6667, 0.23], ["Si", 0.3333, 0.1667, 0.23], ["Si", 0.5, 0.5, 0.23], ["Si", 0.6667, 0.8333, 0.23], ["Si", 0.5, 1.0, 0.23], ["Si", 0.6667, 0.3333, 0.23], ["Si", 0.8333, 0.6667, 0.23], ["Si", 0.8333, 0.1667, 0.23], ["C", 0.1667, 0.6667, 0.2444], ["C", 0.3333, 0.0, 0.2444], ["C", 0.1667, 0.1667, 0.2444], ["C", 0.3333, 0.5, 0.2444], ["C", 0.5, 0.8333, 0.2444], ["C", 0.5, 0.3333, 0.2444], ["C", 0.6667, 0.6667, 0.2444], ["C", 0.8333, 0.0, 0.2444], ["C", 0.6667, 0.1667, 0.2444], ["C", 0.8333, 0.5, 0.2444], ["C", 0.0, 0.8333, 0.2444], ["C", 0.0, 0.3333, 0.2444], ["H", 0.1667, 0.6667, 0.2688], ["H", 0.3333, 0.0, 0.2688], ["H", 0.1667, 0.1667, 0.2688], ["H", 0.3333, 0.5, 0.2688], ["H", 0.5, 0.8333, 0.2688], ["H", 0.5, 0.3333, 0.2688], ["H", 0.6667, 0.6667, 0.2688], ["H", 0.8333, 0.0, 0.2688], ["H", 0.6667, 0.1667, 0.2688], ["H", 0.8333, 0.5, 0.2688], ["H", 0.0, 0.8333, 0.2688], ["H", 0.0, 0.3333, 0.2688], ["O", 0.328, 0.2688, 0.78], ["O", 0.3032, 0.6634, 0.9617], ["O", 0.3076, 0.5064, 0.8363], ["Ta", 0.6951, 0.6917, 0.6944], ["O", 0.9569, 0.8833, 0.8718], ["O", 0.6745, 0.8135, 0.6634], ["O", 0.1748, 0.3307, 0.9623], ["O", 0.1813, 0.8403, 0.9611], ["N", 0.8357, 0.2534, 0.7247], ["O", 0.7969, 0.26, 0.7876], ["O", 0.6227, 0.7489, 0.7757], ["Ta", 0.9832, 0.3382, 0.6897], ["O", 0.0705, 0.5292, 0.7736], ["N", 0.4929, 0.488, 0.6654], ["Ta", 0.7067, 0.6662, 0.7972], ["O", 0.4801, 0.0013, 0.8631], ["Ta", 0.1481, 0.1678, 0.7995], ["Ta", 0.7784, 0.7064, 0.8726], ["O", 0.3307, 0.1608, 0.6645], ["N", 0.6389, 0.0115, 0.7555], ["O", 0.0877, 0.9663, 0.7887], ["O", 0.0434, 0.6913, 0.721], ["Ta", 0.9808, 0.5205, 0.8717], ["O", 0.8727, 0.6087, 0.8565], ["O", 0.8762, 0.7034, 0.7769], ["Ta", 0.5181, 0.3335, 0.6925], ["N", 0.1576, 0.3249, 0.6668], ["O", 0.8295, 0.3706, 0.8939], ["N", 0.2317, 0.0856, 0.906], ["Ta", 0.644, 0.1726, 0.8738], ["N", 0.0018, 0.5273, 0.96], ["O", 0.5634, 0.5639, 0.8663], ["Ta", 0.9139, 0.2418, 0.8155], ["O", 0.7064, 0.5614, 0.9096], ["O", 0.3231, 0.1637, 0.962], ["Ta", 0.1476, 0.1308, 0.6968], ["O", 0.9909, 0.6492, 0.9113], ["N", 0.1866, 0.6072, 0.8904], ["Ta", 0.2378, 0.9214, 0.808], ["O", 0.7798, 0.1559, 0.8472], ["Ta", 0.6341, 0.6587, 0.9379], ["O", 0.0272, 0.2052, 0.7143], ["Ta", 0.8202, 0.0231, 0.928], ["O", 0.7528, 0.7709, 0.8331], ["O", 0.6439, 0.4889, 0.7144], ["O", 0.8066, 0.6562, 0.6634], ["Ta", 0.1772, 0.6622, 0.7423], ["O", 0.5945, 0.2731, 0.8436], ["O", 0.4981, 0.0019, 0.663], ["O", 0.3283, 0.3117, 0.7101], ["O", 0.7223, 0.8921, 0.7198], ["O", 0.7579, 0.8239, 0.9083], ["Ta", 0.1662, 0.2067, 0.929], ["O", 0.505, 0.5094, 0.9648], ["O", 0.0046, 0.0279, 0.9602], ["Ta", 0.8262, 0.5097, 0.9387], ["O", 0.0168, 0.012, 0.735], ["O", 0.0238, 0.0138, 0.6648], ["N", 0.4985, 0.6411, 0.7162], ["O", 0.5854, 0.2965, 0.7713], ["Ta", 0.3219, 0.8047, 0.8673], ["Ta", 0.8545, 0.0693, 0.7397], ["Ta", 0.3394, 0.5063, 0.69], ["O", 0.3476, 0.6666, 0.7705], ["O", 0.6447, 0.3281, 0.6625], ["O", 0.9186, 0.0945, 0.7818], ["O", 0.039, 0.143, 0.8384], ["O", 0.9935, 0.4847, 0.6631], ["O", 0.4833, 0.0183, 0.9626], ["Ta", 0.3542, 0.958, 0.6935], ["O", 0.3098, 0.8698, 0.9115], ["Ta", 0.5174, 0.7959, 0.7437], ["O", 0.1215, 0.3369, 0.7952], ["Ta", 0.1334, 0.0522, 0.8668], ["N", 0.2764, 0.1469, 0.8308], ["O", 0.2102, 0.9976, 0.7133], ["Ta", 0.3761, 0.0564, 0.9316], ["N", 0.248, 0.7426, 0.8248], ["O", 0.5328, 0.1877, 0.9094], ["O", 0.8253, 0.1444, 0.9617], ["O", 0.3372, 0.6426, 0.6625], ["Ta", 0.2026, 0.5539, 0.807], ["Ta", 0.169, 0.6772, 0.9345], ["O", 0.4712, 0.6329, 0.9171], ["O", 0.2054, 0.8452, 0.664], ["Ta", 0.388, 0.5446, 0.8774], ["O", 0.2751, 0.3625, 0.8994], ["O", 0.8509, 0.1873, 0.6629], ["O", 0.7015, 0.062, 0.9047], ["N", 0.1847, 0.8193, 0.7684], ["O", 0.461, 0.7519, 0.8668], ["O", 0.1662, 0.4993, 0.7131], ["N", 0.0131, 0.4408, 0.8348], ["O", 0.8524, 0.7557, 0.72], ["N", 0.369, 0.8256, 0.7204], ["Ta", 0.6662, 0.197, 0.7496], ["Ta", 0.0213, 0.8327, 0.747], ["O", 0.5751, 0.4788, 0.8083], ["O", 0.6799, 0.8358, 0.9624], ["O", 0.5093, 0.1596, 0.7144], ["O", 0.1878, 0.9026, 0.8545], ["O", 0.4266, 0.0548, 0.799], ["Ta", 0.4779, 0.2657, 0.8077], ["N", 0.8078, 0.6499, 0.9619], ["O", 0.6893, 0.3463, 0.9627], ["N", 0.9962, 0.1312, 0.9055]]}, "definitions": "The barrier for holes is the channel's valence edge less the insulator's, and that for electrons is the insulator's conduction edge less the channel's. By our own rule, the glass's valence edge passes over one filled level for every 20 anions, which in oxides usually puts it 0.2 to 0.7 eV under the highest, and with nitrogen can put it further. Its conduction edge passes over up to as many empty levels that are spread over fewer than ten atoms.", "run_times": ["r²SCAN and HSE06 on the channel's crystal (8 atoms): 8 s on 16 vCPUs (Intel Xeon).", "melt, quench and vibrations of the glass with PET-MAD, 6 runs (98 atoms): 875 to 1,927 s each on 4 vCPUs (AMD EPYC, Intel Xeon).", "r²SCAN relaxation of the glass in the DFT code, 6 runs (98 atoms): 231 to 606 s each on 16 vCPUs (AMD EPYC, Intel Xeon).", "levels of the glass in the DFT code, once with HSE06 and twice with dielectric-dependent PBE0, 6 runs (98 atoms): 158 to 317 s each on 16 vCPUs (AMD EPYC).", "melt and quench of the insulator on the channel with PET-MAD, 10 runs (274 atoms): 662 to 1,821 s each on 16 vCPUs (AMD EPYC, Intel Xeon).", "r²SCAN relaxation of the stack in the DFT code, 10 runs (370 atoms): 206 to 547 s each on 16 vCPUs (AMD EPYC, Intel Xeon)."]}